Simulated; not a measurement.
{"formula": "BaNiSe2", "space_group": "P4/nmm", "property": "magnetocrystalline anisotropy and orbital moments", "method": {"name": "r²SCAN with spin–orbit coupling, in the projected form, by second variation, summed by tetrahedra", "program": "dft", "known_error": "On 20 ferromagnetic metals in our tests, given their measured structures and orders, it had the measured easy direction for 16 and the anisotropy constant within a factor of two for 10, but another order can reverse its sign. r²SCAN has no unique form for spins that can tilt. On 60 random magnets with small cells, in the DFT code but with smearing, older PAW data and coarser k-meshes, the spin–orbit part in its multicollinear form, which we trust less, differed from the projected form's by a median of 21%, and had the other sign for 6. In the projected form, second variation came within 10% of self-consistent runs for 56 of the 58 of those that had both."}, "notes": ["In the calculated order, spins are opposed in half of the Ni–Ni pairs at 3.66 Å and in all at 4.66 Å. The real crystal's pattern can be another.", "The anisotropy is for 0 K, and includes the dipolar energy. We haven't tested the orbital moments against measurements.", "An element's sites are numbered as they come in the structure.", "The remaining notes are on the crystal's structure and ground state.", "Without a U, r²SCAN can turn an insulating sulfide or selenide with moments into a metal, as r²SCAN did GaV₄S₈ in our tests, though most such metals had no gap in HSE06 either.", "r²SCAN can give a metal moments that are too large, or that the real one lacks, and can choose the wrong order."], "caution": "The crystal's structure or ground state is in some doubt; see the notes after the results.", "structure": {"origin_choice": 2, "cell": {"a": 4.659, "c": 9.276}, "sites": [["Ba", "2c", 0.25, 0.25, 0.3014], ["Ni", "2c", 0.25, 0.25, 0.9136], ["Se", "2a", 0.75, 0.25, 0], ["Se", "2c", 0.25, 0.25, 0.6538]], "relaxed_in": "r²SCAN", "starting_structure": "a calculated one from the Open Quantum Materials Database"}, "values": {"anisotropy_constant_MJ_per_m3": 0.12, "anisotropy_energy_meV_per_magnetic_atom": 0.076, "easy_axis": "c", "hard_axis": "[1 −1 0]", "direction_is_clear_of_the_k_point_error": true, "orbital_moments_μB": {"spins along c": {"Ni": 0.067, "Se2": 0.002}, "spins along [110]": {"Ni": 0.061, "Se2": 0.004}}}, "ground_state": {"method": "r²SCAN", "program": "dft", "energy_above_hull_meV_per_atom": 35, "magnetic_order": "antiferromagnetic"}, "notes_on_the_results": {"notes": ["Spin–orbit coupling is added to the collinear state by second variation. In r²SCAN the spin moments within atomic spheres are Ni ±0.99, Se2 ±0.04 μB.", "The easiest direction is c. Spins along [110] cost 0.076 meV per magnetic atom more, and along [1 −1 0], the hardest, 0.102. The barrier between the first two is K = 0.121 MJ/m³, to within about 0.006 from the k-points and how they are summed. The order has less symmetry than the crystal, and these directions are for one of its domains.", "In meV per magnetic atom, the energy along [110] less that along c is made of +0.070 from spin–orbit coupling in second variation with smearing, +0.006 from removing the smearing and +0.000 from the dipolar fields between the atoms (without a sample's shape). Half the change in each element's spin–orbit energy is Ba +0.000, Ni −0.032, Se +0.103. That splits what two elements cause together equally between them, and would add up to the first part if second order were exact.", "Orbital moments are means over a site's atoms, projected on orthogonalised (Löwdin) atomic orbitals, in second variation, and positive where parallel to the atom's spin.", "The dipolar part is summed over the spin density of the run without spin–orbit coupling. It leaves out each atom's field on itself, taking an atom to be all the points that lie nearest to it.", "In its projected form, r²SCAN sees the spin density only along the direction that is being tested, so a tilt of the spins away from that direction has no exchange field.", "The finest k-mesh has 768 points. The directions' energies are summed on it by tetrahedra, which have no smearing but converge more slowly with the k-mesh. The density, the spin and orbital moments and the elements' shares have a Gaussian smearing of 0.1 eV. The PAW data and the cutoff, of 528 eV, are the defaults of the DFT code.", "The remaining notes are on the crystal's structure and ground state.", "In its magnetic order, a distortion strains the crystal by up to 0.3%, which is averaged out in the structure that is given."]}, "run_times": {"this_property": ["r²SCAN single point (16 atoms, 96 k-points, spin-polarised): 17 s on 8 vCPUs (Intel Xeon).", "NumPy and SciPy, dipolar sum over the spin density: 5 s on 8 vCPUs (Intel Xeon).", "r²SCAN single point with force-theorem magnetic anisotropy, continued from the converged state (16 atoms, 96 k-points, 768-point k-mesh for the non-self-consistent bands, spin-polarised): 5.1 min on 8 vCPUs (Intel Xeon).", "Together these used 44 vCPU-minutes."]}}